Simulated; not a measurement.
{"formula": "Rb3Pb2CeS6", "space_group": "C2/m", "property": "relaxed structure and formation energy", "method": {"name": "r²SCAN+rVV10", "program": "dft", "known_error": "On compounds with a large volume per atom in our tests, it missed measured formation enthalpies by 0.06 eV per atom and volumes by 1.7% on average. Its competing phases and elements may have used any of our builds. Put on one zero, their energies agreed within 0.13 meV per atom in nine of ten, but about one magnetic run in fifty ended in another state."}, "notes": ["A learned potential took the relaxation's first steps, and DFT finished it. No distortion of lower symmetry was looked for, except any that an order of spins or orbitals brings, so the crystal may be unstable against one.", "The values with spin–orbit coupling rest on a further run, with no atom moved. All the others leave it out. In our tests on four compounds of Pb, formation energies lay 0.12 eV per atom below measured enthalpies on average without the coupling, and 0.03 below with it.", "The hull is built from a list of measured and predicted phases of these elements, in the same method. Most of those were relaxed by a learned potential and then loosely by DFT, which in a few left the potential's cell as it was.", "Without spin–orbit coupling, which lowers free atoms of Tl, Pb, Bi and Po, the cohesive energy is too high.", "The states at the Fermi level are averaged over about 0.1 eV.", "A label such as Rb1 counts that element's sites, in the structure's order.", "The formation energy is relative to bcc Rb, fcc Pb, fcc Ce and orthorhombic S₈.", "Our list of phases has no other structure of this formula, so none was compared.", "r²SCAN leaves the 4f electron of trivalent Ce at the Fermi level, which can make an insulator a metal. A partly filled 4f shell has several states in r²SCAN, and a calculation can end in one that is up to 0.1 eV per atom above the lowest."], "structure": {"cell": {"a": 7.253, "b": 12.551, "c": 7.959, "beta": 107.59}, "sites": [["Rb", "2a", 0, 0, 0], ["Rb", "4g", 0, 0.3265, 0], ["Pb", "4h", 0, 0.1658, 0.5], ["Ce", "2d", 0, 0.5, 0.5], ["S", "4i", 0.2518, 0, 0.7024], ["S", "8j", 0.2245, 0.3418, 0.6996]], "relaxed_in": "r²SCAN+rVV10", "before_relaxation": {"source": "a calculated one from the Alexandria database", "space_group": "C2/m", "cell": {"a": 7.349, "b": 12.72, "c": 8.054, "beta": 107.65}, "sites": [["Rb", "2a", 0, 0, 0], ["Rb", "4g", 0, 0.3272, 0], ["Pb", "4h", 0, 0.1659, 0.5], ["Ce", "2d", 0, 0.5, 0.5], ["S", "4i", 0.2531, 0, 0.7003], ["S", "8j", 0.2232, 0.3428, 0.6985]]}}, "values": {"formation_energy_eV_per_atom": -1.296, "energy_above_hull_meV_per_atom": 32, "cohesive_energy_eV_per_atom": 3.92, "band_gap_eV": 0.0, "states_at_fermi_level_per_eV_per_atom": 0.55, "unenhanced_sommerfeld_coefficient_mJ_per_K2_per_mol_of_atoms": 1.3, "density_g_per_cm3": 4.82, "volume_Å3_per_atom": 28.78, "magnetic_order": "none", "formation_energy_with_spin_orbit_eV_per_atom": -1.256, "band_gap_with_spin_orbit_eV": 0.0, "states_at_fermi_level_with_spin_orbit_per_eV_per_atom": 0.55, "dimensions_of_bonding": 3, "is_polar": false, "nearest_neighbours_Å": {"Ce–S": 2.75, "Pb–S": 2.91, "Rb–S": 3.28}, "neighbours": {"Rb1": "6 S (4 at 3.28 and 2 at 3.40 Å) [RbS₆ octahedron, angles 74 to 106°]", "Rb2": "6 S (2 at 3.28, 2 at 3.32 and 2 at 3.36 Å) [RbS₆ octahedron, angles 74 to 104°]", "Pb": "6 S at 2.91 Å [PbS₆ octahedron, angles 81 to 95°]", "Ce": "6 S at 2.75 Å [CeS₆ octahedron]", "S1": "1 Ce at 2.75 Å, 2 Pb at 2.91 Å and 3 Rb (2 at 3.32 and 1 at 3.40 Å)", "S2": "1 Ce at 2.75 Å, 2 Pb at 2.91 Å and 3 Rb (2 at 3.28 and 1 at 3.36 Å)"}, "lowest_mixture_of_other_formulas": [{"formula": "Rb3PbCe2S6", "space_group": "C2/m", "share_of_atoms": 0.5, "formation_energy_eV_per_atom": -1.76, "structure_is_from": "Alexandria"}, {"formula": "PbS", "space_group": "Fm-3m", "share_of_atoms": 0.208, "formation_energy_eV_per_atom": -0.671, "structure_is_from": "the Materials Project"}, {"formula": "Rb4PbS4", "space_group": "P-43n", "share_of_atoms": 0.188, "formation_energy_eV_per_atom": -1.098, "structure_is_by_analogy": true}, {"formula": "Rb2S3", "space_group": "Cmc2_1", "share_of_atoms": 0.104, "formation_energy_eV_per_atom": -0.976, "structure_is_from": "the Materials Project"}], "energy_above_that_mixture_meV_per_atom": 32}, "notes_on_the_results": {"notes": ["Through its 6 S, Pb shares edges with 3 Pb and 3 Ce. Through its 6 S, Ce shares edges with 6 Pb. That count leaves out Rb.", "No lower state came from starting with parallel or opposed spins. The first, coarse run had moments, which died in the relaxation.", "Its Fermi level lies about 0.2 eV below a gap of about 0.7 eV, with 1 hole between them for every 12 atoms."]}, "run_times": {"relaxation_and_ground_state": ["The learned potential PET-MAD, first guess at the structure, which DFT may not use (12 atoms): 12 s on 4 vCPUs (AMD EPYC).", "r²SCAN+rVV10 single point (12 atoms, 3×3×3 k-mesh, spin-polarised): 20 s on 4 vCPUs (Intel Xeon).", "r²SCAN+rVV10 single point, 13 runs: from 8 s (12 atoms, 100 k-points, light settings) to 28 s (24 atoms, 48 k-points, spin-polarised, light settings) on 16 vCPUs, summing to 3.3 min.", "r²SCAN+rVV10 relaxation, 2 runs (12 atoms, 5×5×5 k-mesh, spin-polarised, 5 steps): 19 to 45 s each on 16 vCPUs.", "r²SCAN+rVV10 single point with band energies (12 atoms, 160 k-points, bands at 215 k-points): 17 s on 16 vCPUs (Intel Xeon).", "r²SCAN+rVV10 single point with density of states (12 atoms, 63 k-points, 504-point k-mesh for the density of states): 12 s on 16 vCPUs (Intel Xeon).", "r²SCAN+rVV10+SOC single point with density of states (12 atoms, 63 k-points, 504-point k-mesh for the density of states): 59 s on 16 vCPUs (Intel Xeon).", "Together these used 95 vCPU-minutes."]}}